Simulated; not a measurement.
{"formula": "SrCuNb2O6F", "space_group": "I-4m2", "property": "orbital make-up of the electronic states", "method": {"name": "r²SCAN, with Löwdin's projections of the states", "program": "our DFT code", "known_error": "In our tests on 61 crystals, our DFT code and VASP agreed within 0.05 eV on a centre and 1 point on a share nine times in ten, but another choice of orbitals often changes a share by 10 to 60% of itself, and typically moves a centre by 0.1 eV, or by 0.3 for an early metal's d and 0.7 for a metal's p."}, "notes": ["Our DFT code projects the states on free atoms' orbitals, made orthogonal by Löwdin's method, and our own script averages over energy, so counts and shares are approximate.", "A shell's centre is the mean energy of the middle 80% of its filled states, over all its element's atoms, and its marks are the means around their 10% and 90% points. Its count includes its share of the bonds, so a formally empty shell has one too.", "What a shell has below the lowest energy that is counted, as in the 2s bands of N, O and F, is left out, so its count can be short.", "Energies are from the valence-band top, and states are counted down to −12 eV. A shell may have gaps between its marks, so its centre is a mean and needn't be a level. Weight in a distant band can pull a mark far out, and the centre too.", "The shares of the highest filled and the lowest empty state are means over any states that are degenerate with them. Those within 0.3 eV can differ, since a flatter band nearby can outweigh that state.", "The rest of the states lies in shells that aren't named, such as most elements' outer s, or in no orbital, as between the atoms. Most metals' empty p shells aren't projected on, so their neighbours' counts and shares take in part of that weight.", "The empty d shell of Sr is projected on for the shares, and not for the counts.", "The d shell of Sr is wide enough to take in part of the neighbours' states, so its weight in the filled states can be too high.", "The remaining notes are on the crystal's structure and ground state.", "r²SCAN binds monovalent Cu in oxides too weakly against divalent Cu and the metal, by about 0.1 eV for each Cu atom in our test against measurement. So it makes Cu₂O unstable against CuO and Cu, though the real one is stable.", "r²SCAN puts Cu's and Ag's filled d levels too high, so such a compound's gap is typically 0.8 to 1.5 eV too narrow, and can close."], "structure": {"cell": {"a": 3.817, "c": 19.97}, "sites": [["Sr", "2a", 0, 0, 0], ["Cu", "2c", 0, 0.5, 0.25], ["Nb", "4e", 0, 0, 0.3779], ["O", "4e", 0, 0, 0.2879], ["O", "4f", 0, 0.5, 0.0934], ["O", "4f", 0, 0.5, 0.5965], ["F", "2b", 0, 0, 0.5]], "relaxed_in": "r²SCAN", "starting_structure": "a calculated one from the Materials Project"}, "values": {"filled_shells": {"Cu 3d": {"electrons_per_atom": 9.7, "centre_eV": -0.87, "lower_mark_eV": -2.8, "upper_mark_eV": -0.2}, "Nb 4d": {"electrons_per_atom": 2.6, "centre_eV": -6.1, "lower_mark_eV": -7.3, "upper_mark_eV": -3.4}, "O 2p": {"electrons_per_atom": 4.9, "centre_eV": -4.86, "lower_mark_eV": -6.9, "upper_mark_eV": -3.1}, "F 2p": {"electrons_per_atom": 5.7, "centre_eV": -6.12, "lower_mark_eV": -7.4, "upper_mark_eV": -4.4}}, "shares_within_0.3_eV_of_the_valence_band_top_percent": {"Cu 3d": 76, "O 2p": 12, "Nb 4d": 8, "the rest": 4}, "shares_within_0.3_eV_of_the_conduction_band_bottom_percent": {"Nb 4d": 95, "O 2p": 4, "Sr 4d": 1, "the rest": 1}, "shares_of_the_highest_filled_state_percent": {"Cu 3d": 79, "O 2p": 13, "Nb 4d": 4, "the rest": 4}, "shares_of_the_lowest_empty_state_percent": {"Nb 4d": 99, "Sr 4d": 1}}, "ground_state": {"method": "r²SCAN", "program": "our DFT code", "energy_above_hull_meV_per_atom": 60, "magnetic_order": "none"}, "run_times": {"this_property": ["Our DFT code, r²SCAN single point with density of states, 2 runs (11 atoms, 8×8×8 k-mesh, 15×15×15 k-mesh for the density of states): 34 to 42 s each on 16 vCPUs (AMD EPYC).", "Of these, the runs added for the analysis of the shells (methods run: r²SCAN) used 11 vCPU-minutes.", "Of these, the runs added for the analysis of the band edges (methods run: r²SCAN) used 9.1 vCPU-minutes.", "A calculation may also rest on runs that weren't added for it."]}}